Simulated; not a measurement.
{"formula": "ZnGa2O4", "space_group": "Imma", "property": "refractive index and optical absorption", "method": {"name": "r²SCAN by independent particles, moved to HSE06's gap, without excitons, local fields, phonons or spin–orbit coupling", "program": "dft", "known_error": "In our tests on 54 crystals with direct gaps over 1.2 eV, it missed the refractive index measured below the gap by 3% on average, while Abbe numbers were about a quarter too high, and absorption near the edge was often only half the measured."}, "notes": ["The onsets share the error of HSE06's gap. In our tests on 31 oxides and halides of Zn, Cd, Ga, In, Ge, Sn or Sb, HSE06's gap was nearly always narrower than the measured one, by 0.55 eV on average.", "The remaining notes are on the crystal's structure and ground state.", "The gap of an oxide of Zn, Cd, In or tetravalent Sn in r²SCAN is often half the real one."], "values": {"refractive_index_at_long_wavelengths": 1.9, "electronic_permittivity": 3.62, "refractive_index_at_589_nm": 1.93, "refractive_index_at_589_nm_by_polarisation": {"along a": 1.93, "along b": 1.94, "along c": 1.93}, "birefringence_at_long_wavelengths": 0.011, "birefringence_at_589_nm": 0.01, "abbe_number": 40, "onset_of_direct_absorption_at_1_per_μm_eV": 4.42, "onset_above_band_gap_eV": 1.05, "onset_of_direct_absorption_at_10_per_μm_eV": 5.08, "direct_absorption_at_589_nm_per_μm": 0, "efficiency_of_an_ideal_solar_cell_0.5_μm_thick_by_direct_absorption_percent": 0.1}, "measured": ["Measured on Zn(GaO2)2 (Fd-3m): electronic permittivity 3.78 (single crystal, infrared ellipsometry).", "Measured on ZnGa2O4 (spinel, Fd-3m): refractive index 1.936 (single crystal, at 800 nm, ellipsometry).", "Measured on ZnGa2O4 (spinel, Fd-3m): refractive index 1.948 (single crystal, at 600 nm, ellipsometry).", "Measured on ZnGa2O4 (spinel, Fd-3m): refractive index 2.074 (single crystal, at 300 nm, ellipsometry)."], "structure": {"cell": {"a": 5.811, "b": 5.934, "c": 8.328}, "sites": [["Zn", "4c", 0.25, 0.25, 0.25], ["Ga", "4a", 0, 0, 0], ["Ga", "4e", 0, 0.25, 0.6347], ["O", "8h", 0, 0.005, 0.2354], ["O", "8i", 0.2352, 0.25, 0.9979]], "relaxed_in": "r²SCAN", "starting_structure": "a guess, made by putting other elements into another crystal's structure, and relaxing or resizing it with learned potentials"}, "ground_state": {"method": "r²SCAN", "program": "dft", "energy_above_hull_meV_per_atom": 57, "magnetic_order": "none"}, "notes_on_the_results": {"notes": ["Every transition is moved up by 1.28 eV, which makes the least direct gap 3.37 eV, as in HSE06. That is also its band gap.", "The transition across r²SCAN's least direct gap, at Γ, is forbidden or nearly so: its Kane energy 2|p|²/m is under 0.01 eV. The first transition at that point whose mean Kane energy is 1 eV or more lies 1.12 eV higher.", "Direct absorption that is under 1 per μm, but can still matter in a thick piece, begins at the least direct gap of 3.37 eV.", "Some polarisation reaches 1 per μm at 4.27 eV, and at 4.55 eV all of them do, a spread of 0.28 eV. By axis, it is first reached at 4.27 eV along a, 4.55 eV along b and 4.48 eV along c.", "Up to 10 eV, the mean ε₂, smoothed, has a peak of 2.7 at 8.9 eV.", "The remaining notes are on the crystal's structure and ground state.", "The crystal lies 57 meV per atom above another structure of this formula, one from the Materials Project in space group Fd-3m."]}, "run_times": {"this_property": ["HSE06 single point (14 atoms, 4×4×4 k-mesh): 11 s on 16 vCPUs (AMD EPYC).", "r²SCAN single point with independent-particle optics, 2 runs (14 atoms, 5×5×5 k-mesh): 8 s (1 k-point for the optics, 19 empty bands) and 1.7 min (36 empty bands) on 4 vCPUs (AMD EPYC).", "Together these used 10 vCPU-minutes."]}}